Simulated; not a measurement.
{"formula": "KSbBr2F4", "space_group": "P4_2/m", "property": "spin–orbit splittings at the band edges", "method": {"name": "r²SCAN with spin–orbit coupling", "program": "dft", "known_error": "In our tests on 11 semiconductors with no atom heavier than tellurium, r²SCAN's split-off energies were typically 5% under the measured ones (in Carrier and Wei, arXiv:cond-mat/0403409), while its gaps are usually too narrow, and its spin splittings have had only one test against measurement (Sakano et al., arXiv:1205.3005)."}, "notes": ["The bands, and so the gap, were made self-consistent with spin–orbit coupling, with no atom moved.", "The crystal has an inversion, which with time reversal keeps every level twofold, so no band's spins are split.", "The remaining notes are on the crystal's structure and ground state.", "The gap of a halide in r²SCAN is typically 25 to 35% too narrow, by our tests."], "values": {"r²SCAN_gap_without_the_coupling_eV": 3.31, "r²SCAN_gap_with_the_coupling_eV": 3.25, "valence_top_at": "A", "conduction_bottom_at": "Γ", "valence_spin_splitting_meV": 0, "valence_spin_splitting_coefficient_α_eV_Å": 0, "conduction_spin_splitting_meV": 0, "conduction_spin_splitting_coefficient_α_eV_Å": 0}, "structure": {"cell": {"a": 6.196, "c": 10.94}, "sites": [["K", "2e", 0, 0, 0.25], ["Sb", "2c", 0, 0.5, 0], ["Br", "4j", 0.2979, 0.2282, 0], ["F", "8k", 0.1441, 0.664, 0.1247]], "relaxed_in": "r²SCAN", "starting_structure": "a calculated one, made by putting other elements into a structure from the Materials Project or the Crystallography Open Database and relaxing it with the learned potential PET-OMat"}, "ground_state": {"method": "r²SCAN", "program": "dft", "energy_above_hull_meV_per_atom": 26, "magnetic_order": "none"}, "notes_on_the_results": {"notes": ["Without the coupling, neither edge is a threefold level that lies clear of the other bands, so no split-off energy is given."]}, "run_times": {"this_property": ["r²SCAN+SOC single point with band energies (16 atoms, 36 k-points, with a search for the band edges over many further k-points): 24 s on 16 vCPUs (Intel Xeon)."]}}